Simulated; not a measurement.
{"formula": "Tl3Sr2PaTe6", "space_group": "C2/m", "property": "effective masses", "method": {"name": "r²SCAN+rVV10 without spin–orbit coupling or phonons, as the bare bands' conductivity masses, averaged over each edge's carriers at 300 K", "program": "The DFT code and BoltzTraP2 26.3.1"}, "notes": ["A carrier's mass is the harmonic mean over directions.", "The distance to the next band is the least at one k-point, among the states within 0.1 eV of the edge.", "A density-of-states mass gives the effective density of states at 300 K, and can lie under the conductivity mass where a band isn't parabolic.", "Values are capped at 50 mₑ. A heavier mass is only rough, and the interpolation's noise can make it far too light.", "In reality an actinide's 5f bands are much changed by spin–orbit coupling and by correlation, which are left out, so the figures for any edge that is made of them are only a rough guide.", "Coordinates of k are in the reciprocal axes of the conventional cell.", "The remaining notes are on the crystal's structure and ground state.", "Few compounds of Pa have been made, so a missing competing phase is likelier than usual.", "Without spin–orbit coupling, a narrow gap in r²SCAN+rVV10 of a compound of Sb, Te, Hg or Tl can be too wide as well as too narrow.", "With spin–orbit coupling a gap in r²SCAN+rVV10 is usually too narrow, so it needn't be nearer the real one than the gap without."], "caution": "Some of these results are doubtful; see the notes after them.", "structure": {"cell": {"a": 8.018, "b": 13.79, "c": 8.397, "beta": 108.25}, "sites": [["Tl", "2a", 0, 0, 0], ["Tl", "4g", 0, 0.3286, 0], ["Sr", "4h", 0, 0.1652, 0.5], ["Pa", "2d", 0, 0.5, 0.5], ["Te", "4i", 0.2724, 0, 0.7301], ["Te", "8j", 0.2264, 0.3472, 0.7214]], "relaxed_in": "r²SCAN+rVV10", "starting_structure": "a calculated one from the Alexandria database"}, "values": {"electron_mass_mₑ": "over 50", "electron_masses_by_direction_mₑ": {"along b": "over 50", "at 5° from a": "over 50", "at 5° from the normal to the ab plane": "over 50"}, "electron_density_of_states_mass_mₑ": 19, "effective_density_of_conduction_states_at_300_K_per_cm3": 2e+21, "conduction_bottom_at": "zone-boundary point k = (0, 1, 0.5)", "distance_to_the_next_conduction_band_eV": 0.07, "hole_mass_mₑ": 0.55, "hole_masses_by_direction_mₑ": {"at 18° from the normal to the ab plane": 0.4, "along b": 0.65, "at 18° from a": 0.67}, "hole_density_of_states_mass_mₑ": 0.54, "effective_density_of_valence_states_at_300_K_per_cm3": 1e+19, "valence_top_at": "zone-boundary point k = (0, 0, 0.5)", "distance_to_the_next_valence_band_eV": 0.65}, "ground_state": {"method": "r²SCAN+rVV10", "program": "dft", "energy_above_hull_meV_per_atom": 0, "magnetic_order": "none"}, "notes_on_the_results": {"notes": ["Electrons, whose edge lies at the zone-boundary point k = (0, 1, 0.5): 53 mₑ along b, 75 at 5° from a and 220 at 5° from the normal to the ab plane, with a harmonic mean of 82. Their density-of-states mass, with all bands and valleys, is 18.5 mₑ. At the edge's own wavevector, the next band lies 0.20 eV higher. Among the states within 0.1 eV of the edge, that vertical distance falls to about 0.07 eV.", "HSE06 puts the conduction bottom at zone-boundary point k = (0.5, 0.5, −0.5), so the electrons' masses may differ from these."], "on_the_method": {"known_error": "We have no test on bands as narrow as its electrons', whose masses depend strongly on the functional, and whose real carriers often hop as small polarons."}}, "run_times": {"this_property": ["r²SCAN+rVV10 single point with band energies, 5 runs (12 atoms, 63 k-points): from 11 s (bands at 46 k-points) to 66 s (bands at 261 k-points) on 16 vCPUs (Intel Xeon), summing to 3.5 min.", "BoltzTraP2, band interpolation and Boltzmann transport (12 atoms, 8 bands, 418 irreducible k-points): 8 s on 4 vCPUs (AMD EPYC).", "Together these used 56 vCPU-minutes."]}}